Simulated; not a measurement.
{"material": "amorphous Ta₇₄Si₁₈Ge₈ oxide", "nominal_atomic_percent": {"Ge": 2.37, "O": 70.33, "Si": 5.34, "Ta": 21.96}, "how_its_cells_were_made": "The learned potential PET-MAD-S 1.6 cooled 6 melts of about 100 atoms (starting temperature 4100 to 4500 K) at 90 to 98 K/ps, with its pressure corrected to DFT's, to 45% of their starting temperature, and then to 300 K in a few ps. VASP, in r²SCAN+rVV10 without spin, then relaxed each glass's atoms and volume at 0 K. Springs kept the hot anions from pairing. So fast a quench leaves more disorder than a real glass has, and the composition may really crystallise or unmix.", "cell": "Number 5 of 6. One cell's values scatter about the glass's.", "atoms_in_the_cell": {"Ge": 2, "O": 71, "Si": 6, "Ta": 22}, "structure": {"method": "A learned potential's quench, last relaxed in r²SCAN+rVV10 by our DFT code.", "cubic_cell_side_angstrom": 11.38, "positions_angstrom": {"Ge": [[5.46, 7.54, 5.63], [4.6, 1.86, 5.68]], "O": [[3.04, 8.2, 2.07], [1.39, 7.92, 4.22], [4.09, 1.15, 7.17], [8.31, 6.6, 1.38], [4.76, 5.04, 2.93], [6.01, 5.52, 0.64], [10.29, 7.03, 7.4], [11.07, 10.48, 10.5], [3.53, 1.51, 0.59], [10.15, 7.0, 4.93], [0.21, 9.08, 6.28], [9.85, 9.35, 8.49], [10.44, 11.3, 1.5], [7.42, 5.9, 3.65], [5.24, 7.46, 3.88], [9.25, 0.32, 8.7], [11.06, 2.51, 8.66], [8.72, 11.22, 3.81], [6.13, 10.0, 3.82], [2.48, 10.35, 11.21], [0.38, 4.68, 7.39], [1.64, 4.07, 0.13], [1.67, 2.01, 6.6], [9.28, 9.23, 6.02], [10.14, 1.39, 6.41], [0.35, 0.01, 8.04], [3.89, 7.97, 6.41], [9.8, 4.85, 3.29], [6.45, 2.16, 11.0], [4.34, 8.57, 10.37], [11.18, 3.28, 4.87], [5.59, 7.91, 1.45], [8.22, 2.67, 8.01], [4.14, 3.4, 5.1], [2.64, 5.43, 5.36], [9.59, 8.26, 10.85], [3.55, 6.07, 0.14], [4.46, 10.82, 1.91], [5.23, 5.95, 6.33], [0.7, 1.36, 11.19], [6.34, 1.82, 5.81], [8.13, 11.27, 6.33], [3.93, 0.79, 4.46], [5.03, 11.06, 10.67], [1.81, 7.17, 7.17], [1.81, 0.25, 2.29], [4.8, 5.95, 9.23], [7.41, 0.23, 1.24], [5.27, 1.82, 2.25], [2.64, 2.85, 2.93], [8.35, 8.45, 3.62], [6.1, 3.7, 8.88], [3.88, 3.56, 10.24], [8.19, 4.65, 10.55], [2.32, 1.62, 9.19], [3.24, 10.42, 8.77], [0.48, 8.07, 9.45], [8.62, 3.14, 5.06], [7.06, 7.2, 10.25], [10.27, 5.9, 9.86], [1.99, 5.62, 2.86], [2.22, 10.55, 6.23], [9.56, 2.36, 2.77], [10.75, 7.23, 2.34], [6.75, 8.57, 6.05], [1.86, 5.71, 9.49], [3.46, 9.4, 4.35], [1.1, 6.63, 0.51], [0.72, 9.17, 1.57], [3.65, 4.26, 7.75], [9.19, 1.98, 10.65]], "Si": [[2.05, 5.61, 11.11], [9.83, 3.43, 3.99], [4.64, 4.32, 9.05], [10.63, 9.02, 9.86], [3.78, 10.08, 10.26], [10.35, 8.01, 6.14]], "Ta": [[8.66, 6.59, 10.92], [2.41, 0.37, 7.68], [8.14, 1.83, 6.35], [5.14, 6.91, 10.9], [2.12, 8.71, 5.74], [10.64, 1.12, 9.79], [3.21, 4.46, 3.75], [7.66, 3.07, 9.84], [4.49, 9.13, 2.86], [3.45, 1.14, 2.7], [7.68, 9.75, 4.76], [1.3, 7.35, 2.28], [9.26, 6.69, 3.28], [3.36, 5.96, 6.95], [5.67, 0.82, 0.7], [2.42, 2.47, 10.83], [10.02, 10.76, 7.25], [8.99, 0.67, 2.22], [0.21, 6.3, 8.61], [0.13, 2.91, 6.76], [0.93, 10.78, 0.82], [6.13, 6.25, 2.38]]}}, "density": {"method": "The volume that VASP's r²SCAN+rVV10 gave after the learned potential's quench.", "known_error": "It was 4% from the measured density (root mean square) in 45 oxide glasses and dense films.", "g_per_cm3": 6.12}, "thermal_conductivity": {"method": "Calculated by the harmonic theory of Allen and Feldman, in r²SCAN+rVV10 without spin, by our plane-wave PAW DFT code. That relaxed the cell's atoms again at its volume, to 0.003 eV/Å, and found its force constants by perturbation theory, at 500 eV and Γ. They were interpolated to 4×4×4 wavevectors, with the long-ranged forces of the Born charges. A mode's diffusivity sums its couplings to the others by the heat flux, and we gave that sum's delta function a Gaussian's standard deviation of 1.2 meV, which is four spacings of the lower half of the modes. The modes have Bose–Einstein statistics, and the structure is frozen at every temperature. Anharmonicity, the long free paths of sound waves, any electrons' heat and a film's interfaces are left out.", "known_error": "It usually reads low, and it failed its check on films. For about 55 bulk oxide glasses at room temperature, it gave a median 0.8 of the measured value, and 0.65 to 1.1 for eight in ten. About a quarter of those were measured as diffusivities, which we multiplied by our own heat capacities. For 19 oxide and nitride films the median was 0.8 too, but that range was 0.5 to 1.6, and it predicted the changes between one laboratory's films no better than assuming none. In–Zn and In–Ga–Zn oxides read 0.45 to 0.75, and no oxide of Hf or Zr could be checked. Other temperatures are nearly unchecked, and the cold values can be much lower still, as Si₃N₄'s was at 100 K.", "cautions": ["Some of these results are doubtful; see the notes after them."], "at_300_k_w_per_m_k": 0.607, "along_x_y_and_z_at_300_k_w_per_m_k": [0.646, 0.623, 0.551], "by_temperature_w_per_m_k": {"100 K": 0.333, "150 K": 0.438, "200 K": 0.511, "250 K": 0.565, "300 K": 0.607, "400 K": 0.664, "500 K": 0.699, "600 K": 0.722}, "notes_on_the_results": {"cautions": ["In this cell, some interpolated modes away from Γ are imaginary, and are left out."]}}, "dielectric_response": {"method": "Perturbation theory in r²SCAN+rVV10 by our DFT code, on a shifted 2×2×2 mesh, with the ions' part from the harmonic modes at Γ. One soft mode can dominate that part in a cell.", "known_error": "These weren't themselves checked against measurements. In 356 oxide cells both constants were a median 2% above those of a method in VASP, whose static constant erred by about 25% against measured oxides. That one was 1.6 to 1.8 times too high for five of nine films with much La or Zr, and only 0.4 to 0.6 of the four highest measured constants, those of Nb₂O₅, SrTa₂O₆, LaLuO₃ and a bismuth borate.", "electronic_dielectric_constant": 3.65, "static_dielectric_constant": 12.9, "mean_born_charges_e": {"Ge": 3.83, "O": -2.3, "Si": 4.04, "Ta": 5.98}}, "run_times": ["r²SCAN+rVV10 relaxation, perturbation theory with a field and Allen–Feldman sums in our DFT code (101 atoms): 622 s on 16 vCPUs (AMD EPYC)."]}